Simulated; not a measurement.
{"formula": "Li(O2)4", "space_group": "P2/m", "property": "Raman spectrum", "method": {"name": "harmonic modes at Γ, from force constants by displacements in r²SCAN+rVV10", "program": "The DFT code, with our own scripts for the modes and their symmetries", "known_error": "In our tests on 8 metals, half of 23 measured Raman lines were met within 2.1%, but three were 13 to 15% off."}, "notes": ["Only a few kinds of bond are examined in naming a mode's motion, so it may also stretch others.", "The lines' areas aren't calculated.", "The magnetic order has less symmetry than the atoms, and the modes are averaged over its domains, so any splitting that it causes is left out.", "Scattering by magnons is left out.", "The k-points can move a metal's low modes far: in our tests a denser mesh raised one by half in one metal, and made a large imaginary one real in another.", "The remaining notes are on the crystal's structure and ground state.", "r²SCAN+rVV10 can give a metal moments that are too large, or that the real one lacks, and can choose the wrong order."], "caution": "Some of these results are doubtful; see the notes after them.", "structure": {"cell": {"a": 4.127, "b": 5.707, "c": 4.862, "beta": 113.87}, "sites": [["Li", "1a", 0, 0, 0], ["O", "2m", 0.3346, 0, 0.4492], ["O", "2n", 0.3407, 0.5, 0.4442], ["O", "4o", 0.3366, 0.2509, 0.9455]], "relaxed_in": "r²SCAN+rVV10", "starting_structure": "a calculated one from the Alexandria database"}, "values": {"lines_allowed_by_symmetry": 12, "strongest_line_cm-1": null, "strongest_line_percent_of_area": null, "strongest_line_efficiency_1e-9_per_cm_per_sr": null, "total_efficiency_1e-9_per_cm_per_sr": null, "lines": [{"frequency_cm-1": 119, "symmetry": "Bg", "kinetic_energy_and_motion": "O 100%; shifts O₂ groups"}, {"frequency_cm-1": 149, "symmetry": "Bg", "kinetic_energy_and_motion": "O 100%; shifts O₂ groups"}, {"frequency_cm-1": 192, "symmetry": "Ag", "kinetic_energy_and_motion": "O 100%"}, {"frequency_cm-1": 196, "symmetry": "Bg", "kinetic_energy_and_motion": "O 100%; turns O₂ groups"}, {"frequency_cm-1": 216, "symmetry": "Ag", "kinetic_energy_and_motion": "O 100%; turns O₂ groups"}, {"frequency_cm-1": 230, "symmetry": "Ag", "kinetic_energy_and_motion": "O 100%; turns O₂ groups"}, {"frequency_cm-1": 232, "symmetry": "Bg", "kinetic_energy_and_motion": "O 100%; turns O₂ groups"}, {"frequency_cm-1": 248, "symmetry": "Bg", "kinetic_energy_and_motion": "O 100%; turns O₂ groups"}, {"frequency_cm-1": 313, "symmetry": "Ag", "kinetic_energy_and_motion": "O 100%; turns O₂ groups"}, {"frequency_cm-1": 1257, "symmetry": "Ag", "kinetic_energy_and_motion": "O 100%; stretches O–O"}, {"frequency_cm-1": 1474, "symmetry": "Ag", "kinetic_energy_and_motion": "O 100%; stretches O–O"}, {"frequency_cm-1": 1578, "symmetry": "Ag", "kinetic_energy_and_motion": "O 100%; stretches O–O"}], "optical_modes_by_where_symmetry_allows_them": {"Raman": "7Ag + 5Bg", "infrared": "5Au + 7Bu"}}, "ground_state": {"method": "r²SCAN+rVV10", "program": "dft", "energy_above_hull_meV_per_atom": 50, "magnetic_order": "antiferromagnetic", "kind_of_order_is_decided_in_this_method": false}, "notes_on_the_results": {"notes": ["In r²SCAN+rVV10 the crystal has no gap, so any laser would be in resonance.", "A separate calculation of its harmonic spectrum, by frozen waves, found no imaginary mode at its own wavevectors.", "The remaining notes are on the crystal's structure and ground state.", "The crystal's relaxation began in space group P1 with 9 atoms in the primitive cell, and ended within 0.03 Å of the higher symmetry of space group P2/m.", "Another structure of this formula, one from the Materials Project in space group R-3m, lies 7 meV per atom below the crystal.", "The magnetic order is undecided, since the lowest states are too close to rank with confidence.", "The crystal's O₂ or O₃ groups have unpaired electrons, which r²SCAN+rVV10 spreads into a band. The superoxides of K, Rb and Cs are really insulators (Kováčik et al., 2012, arXiv:1206.1423), and this crystal may well be one too."]}, "run_times": {"this_property": ["r²SCAN+rVV10 finite-difference Γ-point phonons with their ground state (18 atoms, 420 k-points, spin-polarised): 3.3 h on 16 vCPUs (AMD EPYC)."]}}